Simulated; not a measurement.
{"formula": "Ca2LaSe3", "space_group": "Immm", "property": "optical response and colour of a metal", "method": {"name": "r²SCAN+rVV10", "program": "dft", "known_error": "In our tests on 21 metals, its reflectance near 633 nm missed the measured one by 4 percentage points in the median, but by 19 to 28 in copper, TiN and AuAl₂, and in an earlier test by 38 in VN."}, "notes": ["The spectrum is that of independent particles, without local fields or spin–orbit coupling. The free electrons' damping isn't calculated, but taken as 0.1 eV. The transitions between bands are smeared by 0.1 eV, and their lifetimes, which would smooth peaks and dips, are left out.", "A reflectance is a flat surface's at normal incidence, and the colour is that of its mirror reflection in daylight. They and ε are means over polarisations. The film is free-standing and has that mean ε, and the sunlight is AM1.5G. The sphere is far smaller than the wavelength, and a value for a range is a mean over photon energy. The dip is the lowest clear local minimum from 390 to 750 nm, and its place is only rough.", "r²SCAN+rVV10 misplaces the f levels of La, so the transitions from or to them are unreliable.", "The lowest plasmon is taken as the first energy at which ε₁ rises through zero with an ε₂ under 2, or under 5 if that zero is sharp. The strongest peak of energy loss can lie far higher."], "values": {"unscreened_plasma_energy_of_free_electrons_eV": 3.5, "least_unscreened_plasma_energy_over_polarisations_eV": 3.25, "polarisation_of_plasmon_and_onset": "along a", "lowest_plasmon_eV": 1.43, "interband_onset_eV": null, "width_of_clear_window_above_plasmon_eV": 0.12, "reflectance_percent": {"450 nm": 13, "550 nm": 8, "633 nm": 9, "650 nm": 10}, "permittivity_at_633_nm": {"ε1": 2.1, "ε2": 1.6}, "dip_in_reflectance": {"wavelength_nm": 580, "reflectance_percent": 7}, "interband_ε2": {"0.5 eV": 0.53, "0.75 eV": 2.4, "1 eV": 0.99, "1.25 eV": 0.73, "1.5 eV": 0.77, "2 eV": 1.3, "3 eV": 0.46, "5 eV": 7.1}, "colour_CIELAB": {"L*": 35, "a*": 5, "b*": -13, "C*": 14}, "sunlight_absorbed_by_an_opaque_piece_percent": 68, "daylight_through_a_10_nm_film_percent": 89, "width_of_hyperbolic_range_eV": 0.0, "absorption_of_a_small_sphere_in_water_um2_per_um3": {"400 to 700 nm": 5.1, "700 to 1350 nm": 25}, "mean_interband_ε2_from_800_to_2500_nm": 1.1}, "structure": {"cell": {"a": 4.194, "b": 5.978, "c": 12.703}, "sites": [["Ca", "4i", 0, 0, 0.3334], ["La", "2a", 0, 0, 0], ["Se", "2d", 0.5, 0, 0.5], ["Se", "4j", 0.5, 0, 0.1727]], "relaxed_in": "r²SCAN+rVV10", "starting_structure": "a calculated one from the Alexandria database"}, "ground_state": {"method": "r²SCAN+rVV10", "program": "dft", "energy_above_hull_meV_per_atom": 53, "magnetic_order": "none"}, "notes_on_the_results": {"notes": ["The free electrons' plasma energy is 3.50 eV (3.7 along a, 3.5 along b and 3.2 along c). The plasmon is given for light polarised along a, where the crystal conducts best. With the transitions between bands, the lowest plasmon lies at 1.43 eV, where that polarisation's ε₁ rises through zero and ε₂, with the free electrons' part, is 0.79. By axis, the lowest plasmons are: 1.43 eV along a, 1.38 eV along b and 1.46 eV along c.", "Up to 8 eV, the mean ε₂ of the transitions between bands has local peaks of 2.5 at 0.8 eV, 1.9 at 1.8 eV and 8.0 at 5.4 eV. For light polarised along a, the ε₂ of the transitions between bands is already over 1 at 0.3 eV, the lowest energy that is looked at, so no onset is given. But it falls under 1 higher up. Counting only energies below 5 eV, it stays there longest from 2.11 eV, and that stretch ends at 3.31 eV. It stays under 1 from the plasmon up to 1.55 eV, which is a clear window of 0.12 eV.", "At 633 nm, depending on the polarisation, it reflects 10% along a, 8% along b and 10% along c, a contrast of 2 points.", "Between 0.5 and 5 eV, a small sphere of it in water absorbs with its most prominent peak at 1.20 eV, where its cross-section for each volume is 87 μm² per μm³ and ε is −3.6 + 0.91i for the polarisation that absorbs most. The sphere's plasmon needs ε₁ near −3.5 and a small ε₂.", "From 7.17 eV to 7.30 eV, ε₁ is negative for one polarisation and positive for another, and that is the widest of several such stretches. But to count as hyperbolic it has to be larger in size than ε₂ in both, and no such range is 0.05 eV wide. Within that stretch it comes nearest at 7.24 eV, where ε is 0.57 + 6.7i along a, −0.06 + 6.8i along b and 0.49 + 6.8i along c."]}, "run_times": {"this_property": ["r²SCAN+rVV10 single point with independent-particle optics (6 atoms, 432 k-points, 108 bands, k·p interpolation between the k-points): 2.0 min on 4 vCPUs (Intel Xeon)."]}}